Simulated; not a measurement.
{"formula": "La3Pt7Ag2", "space_group": "R-3m", "property": "relaxed structure and formation energy", "method": {"name": "r²SCAN", "program": "our DFT code", "known_error": "On alloys and other crystals with few anions or none in our tests, it missed measured formation enthalpies by 0.05 eV per atom and volumes by 1.5% on average. Its competing phases and elements may have used any of our builds. Put on one zero, their energies agreed within 0.13 meV per atom in nine of ten, but about one magnetic run in fifty ended in another state."}, "notes": ["The values with spin–orbit coupling rest on a further run, with no atom moved. All the others leave it out. In our tests on six compounds, our DFT code and VASP differed by 0.01 eV per atom on average in the coupling's effect on the formation energy.", "The hull is built from a list of measured and predicted phases of these elements, in the same method. Most of those were relaxed by a learned potential and then loosely by DFT, which in a few left the potential's cell as it was.", "In our tests the cohesive energies of 22 transition metals missed by 0.4 eV per atom on average, and a compound carries its elements' errors in proportion.", "The states at the Fermi level are averaged over about 0.1 eV.", "A label such as La1 counts that element's sites, in the structure's order.", "The formation energy is relative to double hcp La, fcc Pt and fcc Ag.", "Our list of phases has no other structure of this formula, so none was compared."], "values": {"formation_energy_eV_per_atom": -0.891, "energy_above_hull_meV_per_atom": 60, "cohesive_energy_eV_per_atom": 5.67, "band_gap_eV": 0.0, "states_at_fermi_level_per_eV_per_atom": 0.56, "unenhanced_sommerfeld_coefficient_mJ_per_K2_per_mol_of_atoms": 1.31, "density_g_per_cm3": 14.01, "volume_Å3_per_atom": 19.73, "magnetic_order": "none", "formation_energy_with_spin_orbit_eV_per_atom": -0.868, "band_gap_with_spin_orbit_eV": 0.0, "states_at_fermi_level_with_spin_orbit_per_eV_per_atom": 0.6, "dimensions_of_bonding": 3, "is_polar": false, "nearest_neighbours_Å": {"Pt–Pt": 2.72, "Pt–Ag": 2.78, "La–Pt": 3.12, "La–Ag": 3.19}, "neighbours": {"La1": "6 Ag at 3.19 Å, 12 Pt at 3.58 Å and 2 La at 3.73 Å", "La2": "12 Pt (6 at 3.12, 3 at 3.28 and 3 at 3.34 Å) and 4 La (3 at 3.52 and 1 at 3.73 Å)", "Pt1": "6 Pt at 2.72 Å and 6 La at 3.28 Å [icosahedron]", "Pt2": "5 Pt (1 at 2.72, 2 at 2.73 and 2 at 2.79 Å), 2 Ag at 2.78 and 2.79 Å and 5 La (2 at 3.12, 1 at 3.34 and 2 at 3.58 Å) [icosahedron]", "Ag": "6 Pt (3 at 2.78 and 3 at 2.79 Å), 3 La at 3.19 Å and 3 Ag at 3.19 Å"}, "lowest_mixture_of_other_formulas": [{"formula": "La7Pt16", "space_group": "I-42m", "share_of_atoms": 0.719, "formation_energy_eV_per_atom": -1.148, "structure_is_by_analogy": true}, {"formula": "Ag", "share_of_atoms": 0.156}, {"formula": "La3Pt8Ag", "space_group": "R3m", "share_of_atoms": 0.125, "formation_energy_eV_per_atom": -1.01, "structure_is_from": "Alexandria"}], "energy_above_that_mixture_meV_per_atom": 60}, "structure": {"cell": {"a": 5.524, "c": 26.874}, "sites": [["La", "3a", 0, 0, 0], ["La", "6c", 0, 0, 0.139], ["Pt", "3b", 0, 0, 0.5], ["Pt", "18h", 0.165, 0.835, 0.2484], ["Ag", "6c", 0, 0, 0.3335]], "relaxed_in": "r²SCAN", "before_relaxation": {"source": "a guess, made by putting other elements into a known structure and scaling its cell", "space_group": "R-3m", "cell": {"a": 5.62, "c": 26.563}, "sites": [["La", "3a", 0, 0, 0], ["La", "6c", 0, 0, 0.1393], ["Pt", "3b", 0, 0, 0.5], ["Pt", "18h", 0.1657, 0.8343, 0.2542], ["Ag", "6c", 0, 0, 0.3333]]}}, "notes_on_the_results": {"notes": ["DFT reaches this structure both by itself and after a learned potential has taken the relaxation's first steps. No distortion of lower symmetry was looked for, except any that an order of spins or orbitals brings, so the crystal may be unstable against one.", "No lower state came from starting with parallel spins."]}, "run_times": {"relaxation_and_ground_state": ["The learned potential PET-MAD, first guess at the structure, which DFT may not use (12 atoms): 11 s on 4 vCPUs (AMD EPYC).", "Our DFT code, r²SCAN single point, 6 runs (12 atoms): from 8 s (32 k-points, spin-polarised) to 22 s (196 k-points, spin-polarised, light settings) on 4 vCPUs (AMD EPYC), summing to 87 s.", "Our DFT code, r²SCAN relaxation (12 atoms, 196 k-points, 4 steps): 7 s on 16 vCPUs (AMD EPYC).", "Our DFT code, r²SCAN relaxation (12 atoms, 64 k-points, 5 steps): 10 s on 4 vCPUs (AMD EPYC).", "Our DFT code, r²SCAN single point with band energies (12 atoms, 196 k-points, bands at 98 k-points): 11 s on 16 vCPUs (AMD EPYC).", "Our DFT code, r²SCAN single point with density of states (12 atoms, 108 k-points, 864-point k-mesh for the density of states): 9 s on 16 vCPUs (AMD EPYC).", "Our DFT code, r²SCAN+SOC single point with density of states (12 atoms, 108 k-points, 864-point k-mesh for the density of states): 30 s on 16 vCPUs (AMD EPYC).", "Together these used 22 vCPU-minutes."]}}